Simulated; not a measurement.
{"formula": "BaCaF4", "space_group": "P4/mmm", "property": "band gap", "method": {"name": "HSE06, without phonons or spin–orbit coupling, but for the values that name the coupling", "program": "dft"}, "structure": {"cell": {"a": 4.072, "c": 5.965}, "sites": [["Ba", "1a", 0, 0, 0], ["Ca", "1d", 0.5, 0.5, 0.5], ["F", "4i", 0, 0.5, 0.2772]], "relaxed_in": "r²SCAN", "starting_structure": "a calculated one from the Alexandria database"}, "values": {"band_gap_eV": 8.2, "gap_type": "indirect", "valence_top_at": "X", "conduction_bottom_at": "Γ", "least_direct_gap_eV": 8.49, "least_direct_gap_at": "Γ", "band_gap_with_spin_orbit_eV": 8.19}, "ground_state": {"method": "r²SCAN", "program": "dft", "energy_above_hull_meV_per_atom": 63, "band_gap_eV": 6.78, "magnetic_order": "none"}, "notes_on_the_results": {"notes": ["The gap with spin–orbit coupling is HSE06's, less the 0.01 eV that the coupling takes from the gap in r²SCAN on this structure."], "on_the_method": {"known_error": "In our tests on 19 halides to which it gave over 6 eV, HSE06 was 2 eV narrower than the measured gap on average."}}, "run_times": {"this_property": ["HSE06 single point with band energies (6 atoms, 64 k-points, bands at 1 k-point): 9 s on 16 vCPUs (AMD EPYC).", "r²SCAN+SOC single point with band energies (6 atoms, 96 k-points, with a search for the band edges over many further k-points): 6 s on 16 vCPUs (AMD EPYC).", "Together these used 4.0 vCPU-minutes.", "Of these, the runs added for a study of the band edges with spin–orbit coupling (methods run: r²SCAN+SOC) used 96 vCPU-seconds.", "A calculation may also rest on runs that weren't added for it."]}}